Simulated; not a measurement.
{"formula": "Hf2TaRh", "space_group": "P4/mmm", "property": "relaxed structure and formation energy", "method": {"name": "r²SCAN", "program": "dft", "known_error": "On alloys and other crystals with few anions or none in our tests, it missed measured formation enthalpies by 0.05 eV per atom and volumes by 1.5% on average. Its competing phases and elements may have used any of our builds. Put on one zero, their energies agreed within 0.13 meV per atom in nine of ten, but about one magnetic run in fifty ended in another state."}, "notes": ["A learned potential took the relaxation's first steps, and DFT finished it. No distortion of lower symmetry was looked for, except any that an order of spins or orbitals brings, so the crystal may be unstable against one.", "The values with spin–orbit coupling rest on a further run, with no atom moved. All the others leave it out.", "The hull is built from a list of measured and predicted phases of these elements, in the same method. Most of those were relaxed by a learned potential and then loosely by DFT, which in a few left the potential's cell as it was.", "In our tests the cohesive energies of 22 transition metals missed by 0.4 eV per atom on average, and a compound carries its elements' errors in proportion.", "The states at the Fermi level are averaged over about 0.1 eV.", "The formation energy is relative to hcp Hf, bcc Ta and fcc Rh.", "Our list of phases has no other structure of this formula, so none was compared."], "values": {"formation_energy_eV_per_atom": -0.451, "energy_above_hull_meV_per_atom": 32, "cohesive_energy_eV_per_atom": 6.98, "band_gap_eV": 0.0, "states_at_fermi_level_per_eV_per_atom": 0.69, "unenhanced_sommerfeld_coefficient_mJ_per_K2_per_mol_of_atoms": 1.63, "density_g_per_cm3": 14.41, "volume_Å3_per_atom": 18.46, "magnetic_order": "none", "formation_energy_with_spin_orbit_eV_per_atom": -0.457, "band_gap_with_spin_orbit_eV": 0.0, "states_at_fermi_level_with_spin_orbit_per_eV_per_atom": 0.69, "dimensions_of_bonding": 3, "is_polar": false, "nearest_neighbours_Å": {"Hf–Rh": 2.82, "Hf–Ta": 2.95}, "neighbours": {"Hf": "4 Rh at 2.82 Å, 4 Ta at 2.95 Å and 6 Hf (4 at 3.25, 1 at 3.26 and 1 at 3.71 Å)", "Ta": "8 Hf at 2.95 Å and 4 Ta at 3.25 Å", "Rh": "8 Hf at 2.82 Å and 4 Rh at 3.25 Å"}, "shortest_distances_of_other_pairs_Å": {"Ta–Rh": 3.49}, "lowest_mixture_of_other_formulas": [{"formula": "Hf2Rh", "space_group": "I4/mmm", "share_of_atoms": 0.75, "formation_energy_eV_per_atom": -0.641, "structure_is_by_analogy": true}, {"formula": "Ta", "space_group": "P-42_1m", "share_of_atoms": 0.25, "formation_energy_eV_per_atom": -0.01, "lies_below_the_elements_reference": true, "structure_is_from": "the Materials Project"}], "energy_above_that_mixture_meV_per_atom": 32}, "structure": {"cell": {"a": 3.254, "c": 6.97}, "sites": [["Hf", "2g", 0, 0, 0.2659], ["Ta", "1c", 0.5, 0.5, 0], ["Rh", "1d", 0.5, 0.5, 0.5]], "relaxed_in": "r²SCAN", "before_relaxation": {"source": "a calculated one from the Alexandria database", "space_group": "P4/mmm", "cell": {"a": 3.275, "c": 6.969}, "sites": [["Hf", "2g", 0, 0, 0.2652], ["Ta", "1c", 0.5, 0.5, 0], ["Rh", "1d", 0.5, 0.5, 0.5]]}}, "notes_on_the_results": {"notes": ["No lower state came from starting with parallel or opposed spins."]}, "run_times": {"relaxation_and_ground_state": ["The learned potential PET-MAD, first guess at the structure, which DFT may not use (4 atoms): 13 s on 4 vCPUs (AMD EPYC).", "r²SCAN single point, 11 runs: from 5 s (4 atoms, 432 k-points, light settings) to 25 s (8 atoms, 216 k-points, spin-polarised, light settings) on 4 vCPUs (AMD EPYC), summing to 2.0 min.", "r²SCAN relaxation (4 atoms, 512 k-points, 5 steps): 15 s on 4 vCPUs (AMD EPYC).", "r²SCAN relaxation (4 atoms, 2,800 k-points, 5 steps): 15 s on 16 vCPUs (AMD EPYC).", "r²SCAN single point with band energies (4 atoms, 576 k-points, bands at 270 k-points): 15 s on 4 vCPUs (AMD EPYC).", "r²SCAN single point with density of states (4 atoms, 2,000 k-points): 16 s on 4 vCPUs (AMD EPYC).", "r²SCAN+SOC single point with density of states (4 atoms, 2,000 k-points): 18 s on 16 vCPUs (AMD EPYC).", "Together these used 21 vCPU-minutes."]}}